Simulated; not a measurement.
{"formula": "Al2TiI2Br6", "space_group": "C2/m", "property": "refractive index and optical absorption", "method": {"name": "r²SCAN+U+rVV10 by independent particles, moved to HSE06's gap, without excitons, local fields, phonons or spin–orbit coupling", "program": "dft", "known_error": "We have no test on magnets, and in our tests on 54 other crystals with direct gaps over 1.2 eV, it missed the refractive index measured below the gap by 3% on average."}, "notes": ["In a magnet one shift for all transitions is crude, and those within an ion's own shell, which colour many such crystals, are missing. Local fields would lower the index and the absorption most for light polarised perpendicular to its chains. If p, d or f levels of I form a band edge, spin–orbit coupling mixes them, which can brighten a weak or forbidden transition, though not one that parity forbids, and can shrink the spread between polarisations.", "The onsets share the error of HSE06's gap. In our tests on 44 magnetic insulators of 3d metals, HSE06 missed the measured gap, mostly an edge of absorption, by 0.7 eV on average, and was usually too wide.", "The remaining notes are on the crystal's structure and ground state.", "In our tests on five chlorides and bromides, the gap in r²SCAN with a U was up to 1.5 eV too narrow.", "r²SCAN+U+rVV10 can choose the wrong magnetic order, or give one to a crystal that really has none."], "caution": "The crystal's structure or ground state is in some doubt; see the notes after the results.", "structure": {"cell": {"a": 13.709, "b": 8.237, "c": 6.617, "beta": 92.66}, "sites": [["Al", "4i", 0.1736, 0, 0.6354], ["Ti", "2a", 0, 0, 0], ["I", "4i", 0.1817, 0, 0.2505], ["Br", "4i", 0.3314, 0, 0.7547], ["Br", "8j", 0.083, 0.2197, 0.7519]], "relaxed_in": "r²SCAN+U+rVV10 (U = 1.4 eV on Ti)", "starting_structure": "a calculated one from the Open Quantum Materials Database"}, "values": {"refractive_index_at_long_wavelengths": 1.86, "electronic_permittivity": 3.47, "refractive_index_at_589_nm": 1.91, "refractive_index_at_589_nm_by_polarisation": {"along b": 1.83, "at 6° from a": 1.92, "nearly perpendicular to the ab plane": 1.97}, "birefringence_at_long_wavelengths": 0.12, "birefringence_at_589_nm": 0.141, "abbe_number": 26, "onset_of_direct_absorption_at_1_per_μm_eV": 3.97, "onset_above_band_gap_eV": 0.99, "onset_of_direct_absorption_at_10_per_μm_eV": 5.18, "direct_absorption_at_589_nm_per_μm": 0, "efficiency_of_an_ideal_solar_cell_0.5_μm_thick_by_direct_absorption_percent": 0.2}, "ground_state": {"method": "r²SCAN+U+rVV10", "program": "dft", "energy_above_hull_meV_per_atom": 11, "magnetic_order": "antiferromagnetic"}, "notes_on_the_results": {"notes": ["Every transition is moved up by 0.58 eV, which makes the least direct gap 2.99 eV, as in HSE06. That is also its band gap, to within 0.02 eV.", "The transition across r²SCAN+U+rVV10's least direct gap is forbidden or nearly so: its Kane energy 2|p|²/m is under 0.01 eV. The first transition at that point whose mean Kane energy is 1 eV or more lies 2.19 eV higher.", "Direct absorption that is under 1 per μm, but can still matter in a thick piece, begins at the least direct gap of 2.99 eV.", "Some polarisation reaches 1 per μm at 3.84 eV, and at 4.43 eV all of them do, a spread of 0.59 eV. The first polarisation lies at 27° from c and the last along b, 90° apart. In between, the strongest absorption falls back to 1.4 per μm, at 3.92 eV.", "Up to 10 eV, the mean ε₂, smoothed by 0.1 eV, has peaks of 0.66 at 4.6 eV and 5.9 at 9.2 eV.", "Sunlight (AM1.5G) offers 2.0 mA/cm² above the band gap of 2.98 eV, of which a film 500 nm thick on a mirror, with no reflection at its front, absorbs 0.1. With only the radiative loss of a perfect absorber with that gap, a film's efficiency would be 0.2%.", "The remaining notes are on the crystal's structure and ground state.", "The crystal's relaxation moved far from the starting structure."]}, "run_times": {"this_property": ["HSE06 single point with band energies (22 atoms, 16 k-points, bands at 3 k-points, spin-polarised): 56 s on 32 vCPUs (Intel Xeon).", "r²SCAN+U+rVV10 single point with independent-particle optics (22 atoms, 48 k-points, 12-point k-mesh for the optics, 232 bands, k·p interpolation between the k-points, spin-polarised): 2.1 min on 16 vCPUs (Intel Xeon).", "r²SCAN+U+rVV10 single point with independent-particle optics (22 atoms, 48 k-points, 1 k-point for the optics, 54 empty bands, spin-polarised): 71 s on 16 vCPUs (Intel Xeon).", "Together these used 82 vCPU-minutes."]}}